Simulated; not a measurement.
{"fragment": "CHCCHC", "formula": "C4H2", "covered_by": "O*, 6 in the cell, or 5.8 a nm²", "face": "Ir(111)", "about": "Part of a network of reactions for the thermal atomic layer deposition of Ir on itself. The slab was cut from the crystal at rev-vdW-DF2's lattice (a = 3.859 Å), and is 11.1 Å thick, with its lowest 67% of atoms held. In rev-vdW-DF2's tests of this slab with Cl, CO and an adatom, a finer k-mesh than the energies' moved an energy of adsorption by up to 0.02 eV (1.0%), a wider cell (where the site was the same) by 0.05 eV (2.3%), and more held layers by 0.06 eV (2.9%), where the percentages are of those energies' mean size.", "method": "Plane-wave PAW DFT in our DFT code. rev-vdW-DF2 made the structures and vibrations, from starts that learned potentials proposed, and r²SCAN+rVV10, optB88-vdW and RPBE are single points on those structures. optB88-vdW is close kin to rev-vdW-DF2, so their agreement shows little. RPBE has no dispersion, so it binds large fragments too weakly, to the slab and to each other. A star marks what is adsorbed. Energies are electronic, with no zero-point energy unless they say so. PET-MAD ran with D3 dispersion. The slab is Ir96, with its lowest 64 atoms held, in a cell of 1.03 nm² by 27.5 Å, with a dipole correction. Its k-mesh is 2×2 shifted for structures and 3×3 shifted for energies, which are extrapolated from a Gaussian smearing of 0.2 eV. Each energy had a search for lower electronic states. rev-vdW-DF2's also tested for a magnet, and the other methods have spin only where it found one. In a bond or a structure the slab's atoms are marked (s) and the layer's (l), and z is from the slab's highest atom under the layer alone. Atoms count as bonded within 1.22 times the sum of their covalent radii plus 0.1 Å, and hollows of different stacking aren't told apart. Wavenumbers are with the slab held still, so by the reduced mass the stretch of a bond to one of its atoms is too low, by up to about half where that atom is much the lighter. The layer is held still too, so the stretch of a heavy atom's bond to one of its light atoms can be several times too low. The layer's copies are spectators, and whatever the equation names is added to them. Every structure has that same count, which stay whole on the slab but are arranged anew, and its energy is taken against the layer alone, as its own search arranged it, which needn't be the lowest way. What is added can squeeze the spectators into the rest of a small cell, which can cost more than on a wide face at this coverage. Only a metal atom that is added, bare or in a complex, may bond to spectators, and not if one of its ligands is their like. Any other bond to one counts as another species, and so as another step. Whether such a layer would form, or last at a process's temperature, isn't tested here.", "the_layer_alone_in_rev-vdW-DF2": {"copies_by_their_bonds": {"O to 3 Ir": 6}}, "known_errors": ["Against 9 binding energies of H, O and small molecules on Ru, Rh and Ir, derived from measurements, the mean absolute error was 0.33 eV (29% of the mean size) in rev-vdW-DF2, 0.49 (43%) in r²SCAN+rVV10, 0.33 (29%) in optB88-vdW and 0.29 (25%) in RPBE. In rev-vdW-DF2, all of them were too strong. RPBE's error is mostly that of NH₃ and two alkanes, which it binds too weakly or not at all. In rev-vdW-DF2, 7 differences between them of over 0.2 eV (0.61 on average) were 25% off, and 100% had the right sign. So rev-vdW-DF2 missed our pass mark (0.2 eV and 25%, with differences under 50% off and 85% right in sign). Trends between faces are barely tested. No measured case had a halogen, a precursor or a large ligand, or was on Mo or a compound.", "That check is of clean faces. Among spectators only two values were checked, water's binding among O on Ru and CO's barrier to burning among O on Rh (with 0.44 of a layer, against the measured 0.5), and the mean absolute error was 0.18 eV (20% of the mean size) in rev-vdW-DF2, 0.33 (37%) in r²SCAN+rVV10, 0.18 (21%) in optB88-vdW and 0.27 (30%) in RPBE. These are too few for a pass.", "A lower arrangement may exist. A fragment that is no step's reactant has seldom had such a start.", "Of 161 random states and tops on covered faces, a search twice as long from another seed found one lower by over 0.1 eV for 29 (18%), by 1.12 eV at most, and only a higher one for 25. It found one for 1 of the 2 that had none.", "In 14 random cases with no spin in the narrower cells, VASP's r²SCAN+rVV10 gave the saddles' heights over their two ends within 0.008 eV of this program's on average (1.0% of their mean size), and 0.04 eV at worst."], "search": "The learned potential PET-MAD relaxed 72 starts, and then 48 changes to the lowest. Some were set aside, as it broke up (4 starts); a spectator rose out of contact with the slab (3 starts); it bonded to a spectator (2 starts). Another learned potential relaxed the lowest again. DFT relaxed 4 of the proposed structures.", "reaction": "4 CH4(g) → CHCCHC* + 7 H2(g)", "its_energy_eV": {"covered": {"rev-vdW-DF2": 5.29, "r²SCAN+rVV10": 5.6, "optB88-vdW": 5.53, "RPBE": 6.81, "range": "1.52 eV, 26% of their mean size (0.31 eV without RPBE)", "signs": "agree"}, "clean": {"rev-vdW-DF2": 4.25, "r²SCAN+rVV10": 4.56, "optB88-vdW": 4.47, "RPBE": 5.68}}, "rise_from_the_clean_face_eV": {"rev-vdW-DF2": 1.03, "r²SCAN+rVV10": 1.04, "optB88-vdW": 1.06, "RPBE": 1.12, "range": "0.09 eV, 8% of their mean size (0.03 eV without RPBE)", "signs": "agree"}, "in_rev-vdW-DF2": {"bonded": "C to 3 Ir; C to 1 Ir; C to 2 Ir (×2)", "bonded_on_the_clean_face": "C to 3 Ir; C to 1 Ir; C to 2 Ir (×2)", "bonds_to_the_slab_Å": {"C1–Ir(s)": [1.98, 2.01, 2.14], "C2–Ir(s)": [2.24], "C4–Ir(s)": [2.07, 2.19], "C5–Ir(s)": [2.04, 2.25]}, "own_bonds_Å": {"C1–C2": 1.44, "C2–H3": 1.09, "C2–C4": 1.42, "C4–C5": 1.39, "C5–H6": 1.09}, "bader_charge_e": -0.51, "bader_charges_e": {"C1": -0.34, "C2": 0.01, "H3": 0.11, "C4": -0.23, "C5": -0.17, "H6": 0.12}, "work_function_eV": {"the_layer_alone": 6.13, "with_it": 5.41}, "wavenumbers_cm-1": "249 268 297 398 448 493 516 590 660 770 829 957 1045 1133 1252 1475 3066 3067", "to_the_nearest_spectators_Å": ["C1–O(l) 3.09", "C5–O(l) 3.33", "C5–O(l) 3.54"], "structure_Å": "C1 0.00 0.00 1.18; C2 0.81 -0.79 2.06; H3 1.43 -0.38 2.87; C4 0.95 -2.13 1.60; C5 1.70 -3.30 1.63; H6 1.73 -4.03 2.44; Ir(s) -1.32 -0.83 -0.09; Ir(s) 1.53 -0.82 -0.06; Ir(s) 0.08 1.53 -0.07; Ir(s) 0.10 -3.20 0.04; Ir(s) 2.81 -3.25 -0.07; O(l) -2.64 -1.60 1.29; O(l) 2.87 -6.39 1.25; O(l) 0.09 -6.44 1.25"}, "run_times": ["a search for a fragment's layers with the learned potential PET-MAD (114 atoms): 1,346 s on 16 vCPUs (AMD EPYC).", "anneals by molecular dynamics, and relaxations with a learned potential, and not DFT (102 atoms): 136 s on one shared H100.", "relaxations with a learned potential, and not DFT, 2 runs (102 to 108 atoms): 1 s each on one shared H100.", "rev-vdW-DF2 relaxation of a slab in our DFT code, 8 runs (102 to 108 atoms): 75 to 258 s each on 16 vCPUs (AMD EPYC, Intel Xeon).", "rev-vdW-DF2 single point on a slab in our DFT code, with a search for lower electronic states, 3 runs (102 to 108 atoms): 43 to 565 s each on 16 vCPUs (AMD EPYC).", "a search for a fragment's poses with the learned potential PET-MAD (102 atoms): 473 s on 16 vCPUs (AMD EPYC).", "a search for a fragment's poses among spectators with the learned potential PET-MAD (108 atoms): 386 s on 16 vCPUs (AMD EPYC).", "r²SCAN+rVV10 single point on a slab in our DFT code, with a search for lower electronic states, 2 runs (102 to 108 atoms): 228 to 556 s each on 16 vCPUs (AMD EPYC, Intel Xeon).", "optB88-vdW single point on a slab in our DFT code, with a search for lower electronic states, 2 runs (102 to 108 atoms): 60 to 162 s each on 16 vCPUs (AMD EPYC, Intel Xeon).", "RPBE single point on a slab in our DFT code, with a search for lower electronic states, 2 runs (102 to 108 atoms): 61 to 102 s each on 16 vCPUs (AMD EPYC).", "rev-vdW-DF2 force constants of an adsorbate by finite differences in our DFT code (108 atoms): 1,860 s on 16 vCPUs (Intel Xeon)."]}